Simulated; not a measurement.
{"formula": "InAlF6", "space_group": "P-31c", "property": "orbital make-up of the electronic states", "method": {"name": "r²SCAN, with Löwdin's projections of the states", "program": "our DFT code", "known_error": "In our tests on 61 crystals, our DFT code and VASP agreed within 0.05 eV on a centre and 1 point on a share nine times in ten, but another choice of orbitals often changes a share by 10 to 60% of itself, and typically moves a centre by 0.1 eV, or by 0.3 for an early metal's d and 0.7 for a metal's p."}, "notes": ["Our DFT code projects the states on free atoms' orbitals, made orthogonal by Löwdin's method, and our own script averages over energy, so counts and shares are approximate.", "A shell's centre is the mean energy of the middle 80% of its filled states, over all its element's atoms, and its marks are the means around their 10% and 90% points. Its count includes its share of the bonds, so a formally empty shell has one too.", "What a shell has below the lowest energy that is counted, as in the 2s bands of N, O and F, is left out, so its count can be short.", "Energies are from the valence-band top, and states are counted down to −12 eV, or −17 for In 5s. A shell may have gaps between its marks, so its centre is a mean and needn't be a level. Weight in a distant band can pull a mark far out, and the centre too.", "The shares of the highest filled and the lowest empty state are means over any states that are degenerate with them. Those within 0.3 eV can differ, since a flatter band nearby can outweigh that state.", "The rest of the states lies in shells that aren't named, such as most elements' outer s, or in no orbital, as between the atoms.", "These states are calculated without spin–orbit coupling, which would split In 5p.", "The remaining notes are on the crystal's structure and ground state.", "The gap of a halide in r²SCAN is typically 25 to 35% too narrow, by our tests."], "caution": "The crystal's structure or ground state is in some doubt; see the notes after the results.", "values": {"filled_shells": {"In 5s": {"electrons_per_atom": 0.4, "centre_eV": -4.51, "lower_mark_eV": -5.2, "upper_mark_eV": -2.9}, "In 5p": {"electrons_per_atom": 0.5, "centre_eV": -2.74, "lower_mark_eV": -3.9, "upper_mark_eV": -1.3}, "Al 3p": {"electrons_per_atom": 0.5, "centre_eV": -2.85, "lower_mark_eV": -4.0, "upper_mark_eV": -1.6}, "F 2p": {"electrons_per_atom": 5.7, "centre_eV": -1.47, "lower_mark_eV": -3.8, "upper_mark_eV": -0.2}}, "shares_within_0.3_eV_of_the_valence_band_top_percent": {"F 2p": 99, "the rest": 1}, "shares_within_0.3_eV_of_the_conduction_band_bottom_percent": {"In 5s": 58, "F 2p": 10, "Al 3p": 2, "In 5p": 2, "the rest": 28}, "shares_of_the_highest_filled_state_percent": {"F 2p": 98, "the rest": 2}, "shares_of_the_lowest_empty_state_percent": {"In 5s": 60, "F 2p": 9, "the rest": 31}}, "structure": {"cell": {"a": 4.924, "c": 9.149}, "sites": [["In", "2c", "1/3", "2/3", 0.25], ["Al", "2b", 0, 0, 0], ["F", "12i", 0.0169, 0.3074, 0.1147]], "relaxed_in": "r²SCAN", "starting_structure": "a calculated one from the Alexandria database"}, "ground_state": {"method": "r²SCAN", "program": "our DFT code", "energy_above_hull_meV_per_atom": 10, "magnetic_order": "none"}, "notes_on_the_results": {"notes": ["The remaining notes are on the crystal's structure and ground state.", "Another structure of this formula, one from Alexandria in space group R-3, lies 10 meV per atom below the crystal."]}, "run_times": {"this_property": ["Our DFT code, r²SCAN single point with density of states (16 atoms, 108 k-points, 1,014-point k-mesh for the density of states): 9 s on 16 vCPUs (AMD EPYC)."]}}